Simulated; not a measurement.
{"property": "adsorption energy", "adsorbate": "VCl4", "adsorbate_name": "vanadium tetrachloride", "adsorbate_formula": "Cl4V", "surface": "bare Cu(111)", "series": ["Adsorption of compounds of V on bare Cu(111), changing the ligands", "Adsorption of the compounds MCl4 on bare Cu(111), changing the central atom M", "Adsorption of VCl4 on the metals, nitrides and oxides that meet in selective deposition, changing the surface"], "definition": "The energy of the slab with one adsorbate, less those of the relaxed clean slab and the free adsorbate, so that a negative one means binding. It has no zero-point, thermal or spin–orbit term.", "method": "Plane-wave PAW DFT, with a dipole correction and Gaussian smearing of 0.2 eV, extrapolated to none. r²SCAN+rVV10 relaxed the slabs at a cutoff of 570 eV with a shifted 2×2 mesh, and their energies are single points with a shifted 4×4 mesh. rev-vdW-DF2 and vdW-DF2 each relaxed the lowest structure and its references again, with no search of its own (so a looser form may be lower in it) and with the slab scaled to its own lattice, at 510 eV (570 for vdW-DF2). The free adsorbate is in a box, at Γ with 0.01 eV of smearing. The DFT code's cutoffs are the middle of a smooth edge, and its single points have its search for lower electronic states. Its runs with the adsorbate are spin-polarised, with a free moment.", "slab": "The slab was cut from the bulk crystal, with 4 atomic layers. The lowest 2 are held at the bulk's places. Its cell has 64 Cu, and one adsorbate on one side, which is 1.14 per nm².", "search": "The learned potential PET-MAD with D3 and another learned potential proposed poses from 208 starts and 48 further moves. DFT took a few steps in 10 trials, and went on to relax 4. The search was for the whole molecule, and didn't look for its reactions, whose products may lie much lower. Starts were put in contact, so a barrier may lie between the gas and a structure here.", "known_errors": "Against 16 measured energies of NH₃ and small organic molecules on Cu, Ag, Au and Pt, r²SCAN+rVV10 failed our check. It missed them by 0.22 eV on average (31% of their mean), always binding too strongly, and changes between like cases by 0.22 eV (42%). The other methods' errors in the energies were 11% in rev-vdW-DF2, 34% in vdW-DF2 and 55% in RPBE (4 cases). None of those adsorbates had Cl or V. Against the RPA on its own structures, on Cu, Ru, Mo and TiN, r²SCAN+rVV10 bound molecules more strongly by 0.42 eV on average (44%, in 38 cases), and atoms and radicals by 0.45 eV (12%, in 17). rev-vdW-DF2 did so by 21% and 13%. In 70 random cases, two searches that were at least as thorough as this one differed by over 0.05 eV in five (by up to 1.2 eV, or about 50%), and in a sixth only one of them found a minimum with the molecule whole. So a lower structure is missed in a few per cent or more. In 25 cases, 1.3 to 2 times the area moved the energy by 0.02 eV on average (1%), and 0.19 at most. On ten metallic faces two more held layers moved CO's and O's energies by 0.06 eV on average (2%), and by 0.13 at most.", "adsorption_energy_eV": {"r²SCAN+rVV10": -2.52, "rev-vdW-DF2": -1.63, "vdW-DF2": -0.66}, "agreement": "The 3 functionals agree on the sign. They span 1.86 eV, or 74% of r²SCAN+rVV10's value.", "log10_of_the_desorption_rate_per_s": {"about": "Only an estimate, which takes the binding energy for the barrier. Its prefactor of 1e16 per second is assumed, and could be off by two or three powers of ten. Each 0.1 eV of error in the energy is about another, and r²SCAN+rVV10 mostly binds too strongly, so the true rate is probably higher, and may lie outside the range. A reaction may come first.", "150 °C": {"r²SCAN+rVV10": -14, "range_over_the_functionals": [-14, 8]}, "300 °C": {"r²SCAN+rVV10": -6, "range_over_the_functionals": [-6, 10]}}, "in_r²SCAN+rVV10": {"geometry": {"about": "A bond here is a distance within 0.4 Å of the sum of two covalent radii, or 0.3 Å with H.", "binding": "Its V is bonded to 4 Cu of the surface; 1 of its Cl is bonded to 1 Cu of the surface; 3 of its Cl are each bonded to 2 Cu of the surface.", "bonds_to_the_surface": {"adsorbate V (which had bonds to 4 Cl) to surface Cu": {"ang": [2.49, 2.73, 2.98, 3.11], "bond_index_ICOBI": [0.28, 0.16, 0.09, 0.06]}, "adsorbate Cl (which had bonds to 1 V) to surface Cu": {"ang": [2.33, 2.39, 2.45, 2.46, 2.47, 2.53, 2.61], "bond_index_ICOBI": [0.18, 0.14, 0.13, 0.13, 0.13, 0.11, 0.09]}}, "height_of_its_lowest_Cl_over_the_outermost_Cu_ang": 2.11, "its_most_changed_bonds_free_and_adsorbed_ang": {"V–Cl": [[2.133, 2.492], [2.133, 2.473], [2.133, 2.442], [2.133, 2.395]]}, "largest_move_in_the_slab_but_for_H_ang": {"Cu": 0.19}, "shortest_distance_to_its_periodic_images_ang": 5.43}, "parts_of_the_energy_eV": {"straining_the_slab": 0.18, "straining_the_adsorbate": 3.43, "between_its_periodic_images_without_the_slab": -0.01, "joining_the_two_in_those_shapes": -6.12}, "rVV10's_term_within_the_whole_eV": -0.72, "bader_charges_e": {"net_on_the_adsorbate's_atoms": -1.14, "at_its_closest_bonds_before_and_after": {"adsorbate V (which had bonds to 4 Cl)": [1.85, 1.34], "adsorbate Cl (which had bonds to 1 V)": [-0.46, -0.63], "surface Cu": [-0.03, -0.12]}}, "dipole_of_the_free_adsorbate_debye": 0.0, "work_function_clean_and_covered_eV": [4.93, 4.96], "d_band_centre_of_the_clean_site_from_the_fermi_level_eV": {"Cu": -2.61}, "moments_muB": {"free_adsorbate": 1.0, "clean_slab": 0.0, "slab_with_the_adsorbate": 2.93, "of_which_on_the_adsorbate_by_hirshfeld": 2.78}, "vibrations": {"about": "Harmonic and unscaled. The slab is fixed but for atoms bonded to the adsorbate (unless 6.5 or more times as heavy as their partner), so some modes are partly the slab's. The zero-point change is with all of it fixed. The adsorbed list has only modes with over 12% of their kinetic energy on the adsorbate. Modes against the surface are rough, and those under 100 cm⁻¹ aren't listed.", "free_per_cm": [515, 485, 483, 386, 148, 125, 122, 122], "adsorbed_per_cm": [304, 266, 237, 233, 223, 210, 208, 201, 194, 190, 184, 175, 174, 166, 158, 149, 142, 135, 133, 130, 130, 129, 127, 124, 121, 120, 111, 108, 103], "change_of_zero_point_energy_on_adsorption_eV": -0.01}, "other_relaxed_structures": [{"binding": "Its V is bonded to 1 Cu of the surface; 2 of its Cl are each bonded to 1 Cu of the surface; 2 of its Cl are each bonded to 2 Cu of the surface.", "closest_bonds": ["adsorbate V (which had bonds to 4 Cl) to surface Cu, 2.38 Å", "adsorbate Cl (which had bonds to 1 V) to surface Cu, 2.36 Å"], "energy_from_the_same_zero_eV": -2.52}, {"binding": "Its V is bonded to 4 Cu of the surface; 2 of its Cl are each bonded to 1 Cu of the surface; 2 of its Cl are each bonded to 3 Cu of the surface.", "closest_bonds": ["adsorbate V (which had bonds to 4 Cl) to surface Cu, 2.53 Å", "adsorbate V (which had bonds to 4 Cl) to surface Cu, 2.64 Å"], "energy_from_the_same_zero_eV": -2.51}], "structure": {"about": "In Å, from the slab's nearest atom, with z along the outward normal.", "cell_ang": [[10.07, 0.0, 0.0], [-5.035, 8.721, 0.0], [0.0, 0.0, 27.0]], "adsorbate": ["V -1.65 -1.42 2.04", "Cl -0.05 0.34 2.31", "Cl 0.23 -3.07 2.01", "Cl -3.52 0.19 2.05", "Cl -3.24 -3.27 2.09"], "nearest_atoms_of_the_slab": ["Cu 0.00 0.00 0.00", "Cu -2.54 -0.02 -0.12", "Cu -3.79 -2.23 -0.06", "Cu -0.01 -4.40 -0.05", "Cu 1.28 -2.20 -0.05", "Cu -1.26 -2.19 -0.29", "Cu -2.53 -4.41 -0.06", "Cu -5.06 -0.02 -0.05", "Cu -3.78 2.18 -0.12", "Cu -5.06 -4.39 -0.13", "Cu -1.26 2.19 -0.13", "Cu 1.25 2.16 -0.13", "Cu 2.53 -4.39 -0.14", "Cu 2.52 -0.02 -0.12"]}}, "as_the_other_functionals_relaxed_it": {"rev-vdW-DF2": {"lattice_longer_by_percent": 1.3, "binding": "Its V is bonded to 1 Cu of the surface; 2 of its Cl are each bonded to 1 Cu of the surface; 2 of its Cl are each bonded to 2 Cu of the surface.", "bond_from_its_V_to_Cu_ang": 2.36}, "vdW-DF2": {"lattice_longer_by_percent": 5.4, "binding": "Its V is bonded to 1 Cu of the surface; 2 of its Cl are each bonded to 1 Cu of the surface; 2 of its Cl are each bonded to 2 Cu of the surface.", "bond_from_its_V_to_Cu_ang": 2.51}}, "orbital_levels_from_the_vacuum_eV": {"about": "An empty level within 1.2 eV of the vacuum is left out.", "r²SCAN+rVV10": {"free_adsorbate": {"highest_filled": -6.34, "lowest_empty": -5.71}}}, "runs_below": "They are those on the slab with its adsorbate, and any that ran out of memory. The references' had like inputs, and are left out with their warnings. The first steps were stopped after six on purpose, which the DFT code can call a failure.", "run_times": ["relaxations with a learned potential, and not DFT (69 atoms): 11 s on one shared H100.", "search for poses with the learned potential PET-MAD-S 1.6.0 and D3 (69 atoms): 896 s on 16 vCPUs (AMD EPYC).", "r²SCAN+rVV10 first steps from several poses in the DFT code, 3 runs (69 atoms): 801 to 2,936 s each on 8 vCPUs (AMD EPYC, Intel Xeon).", "r²SCAN+rVV10 relaxation, 3 runs (69 atoms): 283 to 3,896 s each on 8 vCPUs (AMD EPYC, Intel Xeon).", "run in the DFT code that needed more memory, 2 runs: 523 to 796 s each on 8 vCPUs (AMD EPYC).", "r²SCAN+rVV10 forces at displaced structures, for vibrations, in the DFT code, 2 runs (69 atoms): 4,964 to 8,013 s each on 16 vCPUs (AMD EPYC).", "r²SCAN+rVV10 single point, 4 runs (69 atoms): 344 to 945 s each on 32 vCPUs (AMD EPYC).", "rev-vdW-DF2 relaxation (69 atoms): 380 s on 8 vCPUs (AMD EPYC).", "rev-vdW-DF2 single point (69 atoms): 122 s on 32 vCPUs (AMD EPYC).", "vdW-DF2 relaxation (69 atoms): 1,389 s on 8 vCPUs (AMD EPYC).", "vdW-DF2 single point (69 atoms): 372 s on 32 vCPUs (AMD EPYC)."]}